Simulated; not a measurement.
{"formula": "Ba2CaYCo8O14", "space_group": "P1", "property": "effective masses", "method": {"name": "r²SCAN+U without spin–orbit coupling or phonons, as the bare bands' conductivity masses, averaged over each edge's carriers at 300 K", "program": "The DFT code and BoltzTraP2 26.3.1"}, "notes": ["A carrier's mass is the harmonic mean over directions.", "The distance to the next band is the least at one k-point, among the states within 0.1 eV of the edge.", "The moments are held in their order, which a real crystal may have lost at 300 K. Another order, even of nearly the same energy, can halve or double a heavy mass.", "Values are capped at 50 mₑ. A heavier mass is only rough, and the interpolation's noise can make it far too light.", "These masses can depend strongly on the U, and with the same U two codes differed by a quarter in one of our tests. Real carriers in such a crystal may hop as small polarons, which are left out.", "The remaining notes are on the crystal's structure and ground state.", "In our tests on oxides, the gap in r²SCAN with a U missed measured ones by 0.5 eV on average, and was about as often too wide as too narrow.", "r²SCAN+U can choose the wrong magnetic order, or give one to a crystal that really has none.", "With a U, an order of the d orbitals can distort a crystal far more than it really does."], "caution": "Some of these results are doubtful; see the notes after them.", "values": {"electron_mass_mₑ": "over 50", "electron_masses_by_direction_mₑ": {"along [1−10]": 24, "along c": "over 50", "at 2° from [110]": "over 50"}, "electron_density_of_states_mass_mₑ": 15, "effective_density_of_conduction_states_at_300_K_per_cm3": 1.4e+21, "distance_to_the_next_conduction_band_of_its_spin_eV": 0.16, "hole_mass_mₑ": 23, "hole_masses_by_direction_mₑ": {"at 5° from [1−10]": 9.1, "at 5° from [110]": "over 50", "along c": "over 50"}, "hole_density_of_states_mass_mₑ": 9.8, "effective_density_of_valence_states_at_300_K_per_cm3": 7.7e+20, "distance_to_the_next_valence_band_of_its_spin_eV": 0.02}, "structure": {"cell": {"a": 6.273, "b": 6.333, "c": 10.253, "alpha": 89.43, "beta": 89, "gamma": 60.52}, "sites": [["Ba", "1a", 0, 0, 0], ["Ba", "1a", 0.3128, 0.3357, 0.4889], ["Ca", "1a", 0.9898, 0.0112, 0.6224], ["Y", "1a", 0.3217, 0.3372, 0.1239], ["Co", "1a", 0.3171, 0.8264, 0.3108], ["Co", "1a", 0.4728, 0.5086, 0.8075], ["Co", "1a", 0.4993, 0.0139, 0.8057], ["Co", "1a", 0.6444, 0.6763, 0.5517], ["Co", "1a", 0.6551, 0.6703, 0.0556], ["Co", "1a", 0.8118, 0.861, 0.3086], ["Co", "1a", 0.837, 0.334, 0.3076], ["Co", "1a", 0.9959, 0.4902, 0.8065], ["O", "1a", 0.1397, 0.6798, 0.2361], ["O", "1a", 0.1511, 0.6878, 0.7722], ["O", "1a", 0.1864, 0.1672, 0.2663], ["O", "1a", 0.1942, 0.1878, 0.7176], ["O", "1a", 0.3312, 0.7571, 0.496], ["O", "1a", 0.4581, 0.5479, 0.9929], ["O", "1a", 0.4908, 0.9878, 0.9968], ["O", "1a", 0.6519, 0.671, 0.7407], ["O", "1a", 0.6602, 0.6735, 0.238], ["O", "1a", 0.6757, 0.1778, 0.2261], ["O", "1a", 0.68, 0.1898, 0.7816], ["O", "1a", 0.739, 0.8963, 0.4981], ["O", "1a", 0.8293, 0.3618, 0.4955], ["O", "1a", 0.9733, 0.4567, 0.9977]], "relaxed_in": "r²SCAN+U (U = 2.3 eV on Co)", "starting_structure": "a calculated one from the Materials Project"}, "ground_state": {"method": "r²SCAN+U", "program": "dft", "energy_above_hull_meV_per_atom": 18, "magnetic_order": "antiferromagnetic"}, "notes_on_the_results": {"notes": ["Electrons: 24.4 mₑ along [1−10], 900 along c and 2800 at 2° from [110], with a harmonic mean of 71. Their density-of-states mass, with all bands and valleys, is 14.7 mₑ. At the edge's own wavevector, the next band of its spin lies 0.17 eV higher. Among the states within 0.1 eV of the edge, that vertical distance falls to about 0.16 eV.", "Holes: 9.09 mₑ at 5° from [1−10], 54 at 5° from [110] and 260 along c, with a harmonic mean of 22.6. Their density-of-states mass, with all bands and valleys, is 9.83 mₑ. At the edge's own wavevector, the next band of its spin lies 0.10 eV lower. Among the states within 0.1 eV of the edge, that vertical distance falls to about 0.02 eV.", "The gap of these bands, 1.01 eV, is well under HSE06's, 2.05, but HSE06 can overstate the gaps of such compounds, so either may be the nearer.", "The magnetic cell is twice as large as the crystal's primitive cell. That folds the bands, so the next band can be the same one, brought from another wavevector.", "The remaining notes are on the crystal's structure and ground state.", "The crystal's relaxation began in space group Cm with 26 atoms in the primitive cell, and didn't keep that symmetry."], "on_the_method": {"known_error": "We have no test on magnets or on bands as narrow as its electrons' and holes', whose masses depend strongly on the functional and the U, and whose real carriers often hop as small polarons."}}, "run_times": {"this_property": ["r²SCAN+U single point with band energies, 6 runs (52 atoms, 72 k-points, spin-polarised): from 2.5 min (bands at 42 k-points) to 8.6 min (bands at 160 k-points) on 16 vCPUs, summing to 42 min.", "BoltzTraP2, band interpolation and Boltzmann transport (52 atoms, 26 bands, 149 irreducible k-points): 5 s on 4 vCPUs (Intel Xeon).", "Together these used 11 vCPU-hours."]}}